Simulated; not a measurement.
{"formula": "Fe6GaAl", "space_group": "P4/mmm", "property": "surface energy and work function", "of": {"face": "(1 1 2)", "termination": "Fe6GaAl, with Fe6GaAl at 2.10 Å beneath it as cut"}, "method": {"name": "r²SCAN on a slab", "program": "dft", "known_error": "In our r²SCAN tests on four faces of Fe and Ni, work functions were 0.25 to 1.0 eV too low, and Fe's mean surface energy matched measurement; other magnets' are untested."}, "notes": ["The slab was started in the crystal's magnetic order, and no other was tried at the face.", "The surface stress is rough: in our test on one face of a metal, it went from 0.8 to 1.9 N/m with the mesh and the thickness.", "The moments are sizes, for each element's outermost atoms, however deep those lie. Each is within a sphere whose radius is about 0.4 of its atom's shortest bond, so a change in that bond at the face changes the value by that alone.", "The slab is bare and stoichiometric. A learned potential (PET-OMat) chose its cut and starting positions, from which r²SCAN relaxed it. A reconstruction may have been missed, and no other thickness was tried.", "The remaining notes are on the crystal's structure and ground state.", "r²SCAN puts the magnetic metals Cr, Fe and Co too low in energy beside many of their compounds, so one that has been made can seem unstable, most of all where that element is among its competing phases.", "r²SCAN can give a metal moments that are too large, or that the real one lacks, and can choose the wrong order."], "values": {"surface_energy_J_per_m2": 2.09, "work_function_eV": 4.75, "tensile_surface_stress_averaged_over_directions_N_per_m": 2.0, "outer_atoms_move_out_from_slab_middle_A": {"Fe": -0.06, "Ga": 0.28, "Al": 0.23}, "moment_within_spheres_of_topmost_atoms_μB": {"Fe": 2.81}, "their_moment_within_spheres_in_the_crystal_μB": {"Fe": 2.59}}, "structure": {"cell": {"a": 3.658, "c": 7.22}, "sites": [["Fe", "1a", 0, 0, 0], ["Fe", "1b", 0, 0, 0.5], ["Fe", "4i", 0, 0.5, 0.2502], ["Ga", "1c", 0.5, 0.5, 0], ["Al", "1d", 0.5, 0.5, 0.5]], "relaxed_in": "r²SCAN", "starting_structure": "a guess, made by putting other elements into another crystal's structure, and relaxing or resizing it with learned potentials", "slab": {"atoms": 40, "thickness_A": 10.5, "surface_cell": {"a": 5.17, "b": 8.88, "gamma": 90.0}}}, "ground_state": {"method": "r²SCAN", "program": "dft", "energy_above_hull_meV_per_atom": 7, "magnetic_order": "ferromagnetic"}, "notes_on_the_results": {"notes": ["The cut breaks 26.1 Fe–Fe (2.57 to 2.59 Å), 13.1 Fe–Al (2.57 to 2.59 Å) and 13.1 Fe–Ga (2.57 to 2.59 Å) bonds per nm², for the two new faces together."]}, "run_times": {"this_property": ["The learned potential PET-OMat, first guess at the structure, which DFT may not use (8 atoms): 10 s on 4 vCPUs (AMD EPYC).", "The learned potential PET-OMat, screening and relaxations of candidate slabs, 3 runs (at most 96 atoms): from 24 s (1 face) to 2.4 min (13 faces) on 16 vCPUs (AMD EPYC), summing to 3.4 min.", "r²SCAN relaxation in a fixed cell, 3 runs (spin-polarised, cell with vacuum): from 36 s (16 atoms, 100 k-points, 6 steps) to 91 s (24 atoms, 50 k-points, 6 steps) on 16 vCPUs (AMD EPYC), summing to 3.6 min.", "r²SCAN single point, 6 runs (spin-polarised): from 14 s (8 atoms, 2,025 k-points) to 1.9 min (40 atoms, 77 k-points, cell with vacuum) on 16 vCPUs (AMD EPYC), summing to 5.5 min.", "Together these used 3.4 vCPU-hours.", "These runs were for 3 cuts of its faces together."]}}